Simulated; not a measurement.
{"film": "amorphous As₂Se₃", "guest": "Ca", "method": "Plane-wave PAW DFT in our DFT code, at Γ, in fixed periodic cells with one added atom of the guest. Many starts were proposed by a learned potential, and r²SCAN found every structure here, with a cutoff of 330 eV, coarse grids and a held total spin. Energies are single points at those structures, with a free spin and the program's search for lower electronic states, in r²SCAN, r²SCAN+rVV10 and PBEsol at 570 eV, and in HSE06 and DD-PBE0 at 510 eV. (The cutoffs are smooth, and the program's warnings quote their upper ends, 10% higher.) Another method may prefer another site, spin or path than r²SCAN's. DD-PBE0 is PBE0 with 1/ε∞ of exact exchange, here 0.13. A full shell with a wide gap was tested for a magnetic state only in r²SCAN. There is no spin–orbit coupling, and no thermal or zero-point term. A cell's highest filled and lowest empty Kohn–Sham levels are given where they lie at the guest, shifted for its images, which can put them outside the gap.", "cells": "The film is modelled by 6 periodic cells, with no surface, which were chosen from 10 for a low energy and a wide gap. First a learned NEP potential quenched them from the melt at a median rate of about 0.5 K/ps under 0.3 GPa, and the learned PET-MAD-S 1.6 annealed those. r²SCAN, in an earlier build of our DFT code, then aged each by keeping whichever of over 100 local disturbances lowered it, and r²SCAN+rVV10 relaxed it to zero stress. This record uses 2 of them.", "check_against_measurements": "We found no measured energy of solution or charge level to check these against. The charges missed their comparison: cells with Cu, Ag or Au are stablest at −1 at mid-gap, while tracers of all three drift as about +1 in the real glass. In HSE06, +1 lies under 0.1 eV higher (4% of the gap or less). The guest's Bader charge is nearly the same at both, so the glass holds the two further electrons. Ten ions' bonds in silica, two silicate glasses and As₂Se₃ were a mean of 3.7% from those in X-ray absorption, and mostly too long, which missed our mark of 3%. The measured ions have compensating charges nearby, which these lack, and six are in a glass of another composition.", "known_errors": "Cells scatter by a median 0.14 eV, and in 10 trials another seed's first search moved the stablest energy by a mean of 0.15 eV (each about 6% of a typical one), and at worst by 0.65 eV. In cells four times as large, 9 energies at charge +1 moved by a mean of 0.02 eV (about 1%), 16 at +2 by 0.10 eV (2%), and 10 at higher charges by 0.25 eV (5%), and at worst by 0.53 eV. About a tenth of charged sites have a potential that is centred away from the guest, and can be further off. VASP's r²SCAN, at the same structures, differed from 21 energies of solution by a mean of 0.04 eV (1.5%). A search twice as hard found a site over 0.1 eV lower for 16 of 81 charges, and ended that much higher for 3. Real films have rarer and deeper sites, and other defects, than a few small cells do, and their density may differ.", "film_alone": {"atoms_in_a_cell": {"As": 42, "Se": 63}, "density_g_per_cm3": 4.47, "r²SCAN_permittivity_at_Γ_as_a_median_of_three_cells": {"static": 10.57, "optical": 7.47}, "gap_at_Γ_eV": {"r²SCAN": 1.52, "r²SCAN+rVV10": 1.5, "PBEsol": 1.23, "HSE06": 2.0, "DD-PBE0": 2.0}, "flaws_summed_over_these_cells": {"As with 4 bonds": 1, "Se with 3 bonds": 2, "Se with 1 bonds": 1}}, "definitions": "An energy of solution is that of moving one atom from its own crystal (fcc Ca, relaxed in each semilocal method on a dense mesh), or from the vacuum, to the lowest site found in a cell. Any electrons go to or from the middle of that method's gap. A real contact sets another Fermi level, and each eV higher adds the charge × 1 eV, so a negative energy needn't mean that the metal dissolves. A charge is the whole cell's, and needn't be the guest's oxidation state. Its images are corrected by Kumagai and Oba's scheme. Charges from 0 to +2 were tried. A learned potential relaxed over 100 starts in a cell, in its voids and its bonds, and at each charge r²SCAN relaxed the lowest few and some others. The guest replaces no atom, so a slow reaction with the film could end lower. A charge has values only if r²SCAN leaves no loose electron, hole or spin in the film in at least half of the cells, though the film's own bonds may take up or give a pair of electrons. A level under 0 or over the gap lies in a band. Two of the film's atoms count as bonded up to 0.33 Å over their covalent radii's sum, unless both are Si, Ge, B or P and they share two or more N, O or C neighbours. A bond is listed as broken or made only if their distance also changes by over 0.5 Å, and a metal's contacts with metals, Si or Ge aren't listed.", "stablest_charge_at_mid-gap": {"r²SCAN": "0", "r²SCAN+rVV10": "0", "PBEsol": "0", "HSE06": "0", "DD-PBE0": "0"}, "its_mean_energy_of_solution_eV": {"from_its_crystal": {"r²SCAN": -3.73, "r²SCAN+rVV10": -3.89, "PBEsol": -3.7}, "from_the_free_atom": {"r²SCAN": -5.84, "r²SCAN+rVV10": -6.12, "PBEsol": -5.81, "HSE06": -5.28, "DD-PBE0": -5.27}}, "mean_charge_levels_over_the_valence_edge_eV": {"r²SCAN": {"+2/0": 0.49}, "r²SCAN+rVV10": {"+2/0": 0.48}, "PBEsol": {"+2/0": 0.33}, "HSE06": {"+2/0": 0.76}, "DD-PBE0": {"+2/0": 0.75}}, "methods_agree_on": {"the_stablest_charge": true, "the_sign_from_its_crystal": true, "the_sign_from_the_free_atom": true}, "by_charge": {"0": {"mean_from_its_crystal_eV": {"r²SCAN": -3.73, "r²SCAN+rVV10": -3.89, "PBEsol": -3.7}, "mean_from_the_free_atom_eV": {"r²SCAN": -5.84, "r²SCAN+rVV10": -6.12, "PBEsol": -5.81, "HSE06": -5.28, "DD-PBE0": -5.27}, "r²SCAN_lowest_sites": {"cell 1": {"from_its_crystal_eV": -3.55, "film's_bonds_changed": {"broken": {"As–Se": 2, "Se–Se": 1}, "made": {"As–Se": 2}}, "neighbours_Å": "Se 2.87, Se 2.88, Se 2.91, Se 2.94, Se 2.97, Se 3.35", "guest's_Bader_charge_e": 1.49, "cell's_moment_μB": 0, "atoms_within_3.6_Å_of_the_guest_xyz": "Se 2.68 -0.48 -0.90; Se -0.95 -0.42 2.69; Se -0.37 -2.72 -0.98; Se -1.91 2.21 0.26; Se 0.19 0.64 -2.90; Se 1.66 2.89 -0.35; As -0.02 3.27 1.34; Se -3.37 -0.71 -0.97"}, "cell 2": {"from_its_crystal_eV": -3.91, "film's_bonds_changed": {"broken": {"As–Se": 10}, "made": {"As–As": 2, "As–Se": 8}}, "neighbours_Å": "Se 2.92, Se 2.93, Se 2.97, Se 3.00, Se 3.08, Se 3.20, Se 3.38", "guest's_Bader_charge_e": 1.51, "cell's_moment_μB": 0, "atoms_within_3.6_Å_of_the_guest_xyz": "Se -1.94 0.74 -2.06; Se 0.62 2.82 -0.50; Se -2.44 0.38 1.65; Se 2.07 -0.94 -1.96; Se 0.94 1.52 2.52; Se -1.82 -2.48 -0.88; Se 0.64 -2.65 1.99"}}}, "+2": {"mean_from_its_crystal_eV": {"r²SCAN": -3.18, "r²SCAN+rVV10": -3.34, "PBEsol": -3.13}, "mean_from_the_free_atom_eV": {"r²SCAN": -5.29, "r²SCAN+rVV10": -5.57, "PBEsol": -5.23, "HSE06": -4.8, "DD-PBE0": -4.77}, "r²SCAN_lowest_sites": {"cell 1": {"from_its_crystal_eV": -2.9, "charge_correction_in_that_eV": 0.57, "film's_bonds_changed": "none", "neighbours_Å": "Se 2.87, Se 2.97, Se 2.98, Se 3.02, As 3.12, Se 3.18, As 3.34", "guest's_Bader_charge_e": 1.52, "cell's_moment_μB": 0, "atoms_within_3.6_Å_of_the_guest_xyz": "Se -2.47 -0.63 -1.31; Se 2.81 -0.96 -0.06; Se -0.15 -0.05 2.98; Se -0.76 2.92 -0.08; As 2.18 -0.11 -2.23; Se 0.09 -3.11 -0.65; As 0.97 2.74 1.64"}, "cell 2": {"from_its_crystal_eV": -3.47, "charge_correction_in_that_eV": 0.44, "film's_bonds_changed": {"broken": {"As–Se": 12, "As–As": 1}, "made": {"As–As": 2, "As–Se": 10}}, "neighbours_Å": "Se 2.91, Se 2.98, Se 3.00, Se 3.07, Se 3.07, Se 3.12, Se 3.29", "guest's_Bader_charge_e": 1.52, "cell's_moment_μB": 0, "atoms_within_3.6_Å_of_the_guest_xyz": "Se 0.56 2.80 -0.59; Se -2.41 0.44 1.70; Se 2.09 -1.00 -1.92; Se 1.01 1.57 2.43; Se -2.16 0.67 -2.09; Se -1.83 -2.41 -0.75; Se 0.90 -2.52 1.91"}}}}, "charges_with_no_value": {"+1": "In r²SCAN much of the spin lies in the film, away from the guest, in most or all of the cells."}, "doubts": ["Some of these results are doubtful; see the notes after them."], "notes_on_the_results": {"doubts": ["No lower charge than the stablest was tried.", "At charge 0 in cell 1, the guest binds to or undoes a flaw of the cell's own (As with 4 bonds, Se with 3 bonds), which may hold some of the charge, and may be rarer in a real film.", "At charge 0 in cell 2, the guest binds to or undoes a flaw of the cell's own (Se with 1 bonds, Se with 3 bonds), which may hold some of the charge, and may be rarer in a real film.", "At charge 0 in cell 2, the film ends 0.56 eV lower in r²SCAN once the guest is taken out again, and that gain isn't counted.", "At charge +2 in cell 1, the guest binds to or undoes a flaw of the cell's own (As with 4 bonds), which may hold some of the charge, and may be rarer in a real film.", "At charge +2 in cell 2, the guest binds to or undoes a flaw of the cell's own (Se with 1 bonds, Se with 3 bonds), which may hold some of the charge, and may be rarer in a real film."]}, "run_times": ["the guest's starting places, by geometry alone, 2 runs: 8 to 10 s each on 4 vCPUs (AMD EPYC 9755).", "relaxations with a learned potential, and not DFT, 12 runs (106 atoms): 2 to 20 s each on one shared H100.", "relaxations at each charge, in r²SCAN at the searches' cutoff, in our DFT code, 2 runs (106 atoms): 51 to 70 s each on one H100.", "single points in r²SCAN, then r²SCAN+rVV10, then PBEsol, with the search for lower states, in our DFT code, 6 runs (105 to 106 atoms): 141 to 636 s each on 8 vCPUs (AMD EPYC, AMD EPYC 9755).", "single points in HSE06, then DD-PBE0, with the search for lower states, in our DFT code, 2 runs (105 atoms): 23 to 62 s each on one H200.", "relaxations of the film with the guest taken out, in r²SCAN at the searches' cutoff, in our DFT code, 2 runs (105 atoms): 284 to 296 s each on 4 vCPUs (AMD EPYC 9755).", "single points in r²SCAN, with the search for lower states, in our DFT code, 2 runs (105 atoms): 180 to 364 s each on 8 vCPUs (AMD EPYC 9755).", "single points in HSE06, then DD-PBE0, with the search for lower states, in our DFT code, 4 runs (106 atoms): 26 to 55 s each on one H100.", "relaxations at each charge, in r²SCAN at the searches' cutoff, in our DFT code (106 atoms): 129 s on 4 vCPUs (AMD EPYC 9755).", "the free atom in r²SCAN, in our DFT code (1 atoms): 54 s on 8 vCPUs (AMD EPYC).", "the free atom in r²SCAN+rVV10, in our DFT code (1 atoms): 56 s on 8 vCPUs (AMD EPYC).", "the free atom in PBEsol, in our DFT code (1 atoms): 7 s on 8 vCPUs (AMD EPYC).", "the free atom in HSE06, in our DFT code (1 atoms): 33 s on 8 vCPUs (AMD EPYC).", "the free atom in DD-PBE0, in our DFT code (1 atoms): 35 s on 8 vCPUs (AMD EPYC 9755).", "the guest's own crystal, relaxed in r²SCAN, in our DFT code (1 atoms): 35 s on 8 vCPUs (AMD EPYC).", "the guest's own crystal, relaxed in r²SCAN+rVV10, in our DFT code (1 atoms): 47 s on 8 vCPUs (AMD EPYC).", "the guest's own crystal, relaxed in PBEsol, in our DFT code (1 atoms): 14 s on 8 vCPUs (AMD EPYC)."]}